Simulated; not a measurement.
{"formula": "NbO(AsO4)", "space_group": "P4/n", "property": "point defect", "of": {"defect": "Cl on O's site", "site": ["O", "2c", 0.25, 0.25, 0.7257]}, "method": {"name": "HSE06 supercell at one k-point, with the atoms held where r²SCAN left them after a search in PBEsol, and corrected for its size", "program": "VASP 6.6.1, with our DFT code for the band gap and the permittivities, and pydefect 0.10.1 for the correction"}, "notes": ["Only the nearest neighbours are listed, so longer bonds may be left out.", "In such a compound of Nb, HSE06's gap may be too wide as well as too narrow, and the levels' depths err with it.", "The remaining notes are on the crystal's structure and ground state.", "In a wide-gap oxide of Ti, V, Nb, Ta, Mo or W, the gap in r²SCAN is typically 0 to 15% below the measured edge of absorption, by our tests."], "caution": "Some of these results are doubtful; see the notes after them.", "values": {"host_band_gap_eV": 4.83, "stable_charges": [1, 0], "further_charges_may_be_stable": true, "transition_levels": [{"charges": "+1/0", "above_valence_band_eV": 3.81, "below_conduction_band_eV": 1.02}]}, "structure": {"origin_choice": 2, "cell": {"a": 6.569, "c": 4.083}, "sites": [["Nb", "2c", 0.25, 0.25, 0.2932], ["As", "2a", 0.25, 0.75, 0], ["O", "2c", 0.25, 0.25, 0.7257], ["O", "8g", 0.0464, 0.6974, 0.7675]], "relaxed_in": "r²SCAN", "starting_structure": "a calculated one, made by putting other elements into a structure from the Materials Project or the Crystallography Open Database and relaxing it with the learned potential PET-OMat"}, "ground_state": {"method": "r²SCAN", "program": "our DFT code", "energy_above_hull_meV_per_atom": 0, "magnetic_order": "none"}, "notes_on_the_results": {"notes": ["Charges from +1 to −1 were calculated, in a supercell of 84 atoms whose images lie 10.1 Å apart. There, at one mean-value k-point, away from Γ, VASP relaxed eight defect structures with PBEsol, and then, with r²SCAN, the best at each charge that the defect held. A relaxation stops, often at its first step in the second functional, once it is predicted to gain under 4 meV more in the first or 8 meV in the second, and that gain is counted. One that runs out of steps may have up to 50 meV left. The size correction (after Kumagai and Oba) uses a static permittivity of 7.8 to 16.2 by axis. Of two sites it is on the one that is lowest at a charge of +1, by 0.87 eV in PBEsol. Its other charges were started only there, and on another site its levels may differ.", "VASP then ran HSE06 on two of the defect's structures and on the perfect cell, with the atoms held. Those are the states that were stable in r²SCAN or might become so, and the hybrid hasn't tested any other charge. The valence-band top is the perfect cell's highest level, moved by r²SCAN's step from its k-point to the true top, and the gap of 4.8 eV is HSE06's by our DFT code.", "As the Fermi level rises through the gap, the defect's charge goes from +1 to 0. (+1/0) lies 3.81 eV above the valence-band top and 1.02 eV below the conduction-band bottom. No negative state was found to be stable in the gap (but no starting structure put a second electron into the first one's distortion).", "Counting from the valence-band top, the study from r²SCAN's energies, in the same gap, has (+1/0) at 4.01 eV. That study's energy at a charge of 0 isn't plain r²SCAN's, whose self-interaction tends to spread a carrier. The trapped electron's energy is taken from its orbital, as calculated in the same structure without that carrier.", "At a charge of +1, it has 2 Nb at 2.39 to 2.50 Å, where O had 2 Nb at 1.77 to 2.32 Å. At a charge of 0, with one unpaired electron and 55% of the atoms' spin on one Nb, it has 2 Nb at 2.42 to 2.48 Å and 4 O at 2.93 Å, where O had 2 Nb at 1.77 to 2.32 Å and 4 O at 2.82 to 2.86 Å.", "At a charge of 0, HSE06 leaves a force of 1.2 eV/Å, net of any in the perfect cell, on an atom, so that state might gain up to some tenths of an eV by relaxing. With self-interaction taken out, the study in r²SCAN traps an electron 0.82 eV from the conduction-band bottom, at a charge of 0. Methods can differ by half an eV or more on such a carrier, even on one structure.", "At a charge of −1 the extra electrons spread widely from each of the search's usual starting structures that settled in PBEsol, whose conduction band lies too low. So two distorted starting structures were relaxed again at a k-point where that band lies 0.44 eV higher. None gave a settled structure with those electrons localised in the gap. A DX centre isn't ruled out."], "on_the_method": {"known_error": "Twenty donors' levels were 0.13 eV from measured ones on average, but the eight deeper than 0.1 eV were 0.3 off and the worst 1.2."}}, "run_times": {"this_property": ["Our DFT code, r²SCAN single point (14 atoms, 48 k-points): 6 s on 4 vCPUs (AMD EPYC).", "Our DFT code, HSE06 single point with band energies (14 atoms, 45 k-points, bands at 2 k-points): 24 s on 16 vCPUs (Intel Xeon).", "Our DFT code, r²SCAN single point with band energies (14 atoms, 128 k-points, bands at 4 k-points): 11 s on 4 vCPUs (Intel Xeon).", "Our DFT code, r²SCAN DFPT Γ-point phonons, permittivity and Born charges with their ground state (14 atoms, 48 k-points, further k-points of its own for the field's response): 87 s on 4 vCPUs (AMD EPYC).", "pydefect, finite-size charge corrections, 14 runs: 2 to 4 s each on 4 vCPUs, summing to 34 s.", "Its runs, timed or not, include those on the perfect crystal, and the semilocal search for the defect's structures."]}}